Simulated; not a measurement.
{"step": "HCHO* → CH2* + O*", "face": "Ru(0001)", "about": "Part of a network of reactions for the thermal atomic layer deposition of Ru on itself. The slab was cut from the crystal at rev-vdW-DF2's lattice (a = 2.711, c = 4.276 Å), and is 6.4 Å thick, with its lowest 50% of atoms held. In rev-vdW-DF2's tests of this slab with Cl, CO and an adatom, a finer k-mesh than the energies' moved an energy of adsorption by up to 0.01 eV (0.5%), a wider cell (where the site was the same) by 0.01 eV (0.6%), and more held layers by 0.07 eV (3.3%), where the percentages are of those energies' mean size.", "method": "Plane-wave PAW DFT in our DFT code. rev-vdW-DF2 made the structures and vibrations, from starts that learned potentials proposed, and r²SCAN+rVV10, optB88-vdW and RPBE are single points on those structures. optB88-vdW is close kin to rev-vdW-DF2, so their agreement shows little, and RPBE has no dispersion, so it binds large fragments too weakly. A star marks what is adsorbed. Each fragment is alone in its cell on a clean face, where a film that grows is crowded and rough. Energies are electronic, with no zero-point energy unless they say so. The slab is Ru64, with its lowest 32 atoms held, in a cell of 1.02 nm² by 22.5 Å, with a dipole correction. Its k-mesh is 2×2 shifted for structures and 3×3 shifted for energies, which are extrapolated from a Gaussian smearing of 0.2 eV. Each energy had a search for lower electronic states. rev-vdW-DF2's also tested for a magnet, and the other methods have spin only where it found one. Wavenumbers are with the slab held still, so by the reduced mass the stretch of a bond to one of its atoms is too low, by up to about half where that atom is much the lighter. Reactants and products are each at their lowest found, and apart, from runs that aren't among those timed here. Free molecules and solids were relaxed in rev-vdW-DF2 too, in cells and meshes of their own, and each method has one cutoff for them and the slab. Atoms count as bonded within 1.22 times the sum of their covalent radii plus 0.1 Å, and hollows of different stacking aren't told apart.", "search": "The learned potential PET-MAD began 18 scans and 40 guesses with the bonds half made, and refined the lowest, which it also tried at 24 other places. Another learned potential climbed from 32 copies of the lowest tops. DFT tried 4 of the lowest paths, and a lower one may exist. Moves between sites and conformers are taken to be faster than the step. One calculator jumped between all these structures, which is the likely cause of any warning on its trajectory's energy.", "known_errors": ["Against 15 barriers of small molecules on Ru, Rh, Ir and NiAl, derived from measurements (three are those of functionals that match molecular beams, one of them RPBE), the mean absolute error was 0.41 eV (46% of the mean size) in rev-vdW-DF2, 0.50 (55%) in r²SCAN+rVV10, 0.35 (39%) in optB88-vdW and 0.16 (18%) in RPBE. On average rev-vdW-DF2 put the 7 from the gas 0.56 eV (77%) too low, the 5 splittings on the surface 0.29 eV (31%) too low and the 3 recombinations 0.28 eV (22%) too high. In rev-vdW-DF2, 29 differences between them of over 0.2 eV (0.87 on average) were 58% off, and 86% had the right sign. So rev-vdW-DF2 missed our pass mark (0.2 eV and 25%, with differences under 50% off and 85% right in sign). RPBE met it. Trends between faces are barely tested. No measured case had a halogen, a precursor or a large ligand, or was on Mo or a silicide.", "A random 162 steps were searched again on PET-MAD alone, about three times as hard and from another seed. In rev-vdW-DF2 its top was over 0.1 eV lower (about 14% of a typical barrier) in 24, and that much higher in 11. Only 10 of the lower ones were converged saddles that lead to the products, and those were at most 0.5 eV lower.", "As a test of the program alone, VASP made r²SCAN+rVV10 single points on the same structures for 1099 steps of smaller fragments without spin. Its barriers differed from our DFT code's by a mean 0.004 eV (0.6% of their mean size), and by at most 0.03."], "outcome": "The top is a saddle that was converged on DFT's forces, with a negative curvature along its mode. DFT relaxations from its two sides gave the structures before and after it. Those could stop at 0.05 eV/Å, so either may be a shelf and no true minimum.", "top_above_the_reactants_eV": {"rev-vdW-DF2": 0.83, "r²SCAN+rVV10": 0.89, "optB88-vdW": 0.82, "RPBE": 0.85, "range": "0.07 eV, 8% of their mean size (0.07 eV without RPBE)"}, "top_above_the_free_molecule_eV": {"rev-vdW-DF2": -0.56, "r²SCAN+rVV10": -0.72, "optB88-vdW": -0.54, "RPBE": 0.26, "range": "0.98 eV, 188% of their mean size (0.18 eV without RPBE)", "signs": "differ, but only by RPBE's"}, "reaction_energy_eV": {"rev-vdW-DF2": -1.17, "r²SCAN+rVV10": -1.35, "optB88-vdW": -1.08, "RPBE": -1.02, "range": "0.33 eV, 29% of their mean size (0.27 eV without RPBE)", "signs": "agree"}, "rates": {"about": "By transition-state theory, at kT/h over the highest in free energy of the top and the two sides, with no tunnelling, diffusion or count of equivalent paths. Where two fragments meet, a constant is per site, and is to be multiplied by both coverages. The adsorbate's atoms vibrate harmonically on a rigid slab, with imaginary modes and those under 50 cm⁻¹ raised to that, which understates the entropy of what is loosely bound.", "°C": [200, 300, 400], "forward": {"rev-vdW-DF2_zero_point_change_to_the_top_eV": -0.08, "rev-vdW-DF2_prefactor_over_the_top_at_300_°C_per_s": "1.4e+13", "log10_rate_constant_per_s": {"rev-vdW-DF2": [5.0, 6.5, 7.6], "r²SCAN+rVV10": [4.5, 6.0, 7.2], "optB88-vdW": [5.2, 6.7, 7.7], "RPBE": [4.9, 6.4, 7.5], "range": [0.7, 0.7, 0.5], "range_without_RPBE": [0.7, 0.7, 0.5]}}, "backward": {"rev-vdW-DF2_zero_point_change_to_the_top_eV": 0.04, "rev-vdW-DF2_prefactor_over_the_top_at_300_°C_per_s": "2.4e+13", "log10_rate_constant_per_s": {"rev-vdW-DF2": [-8.4, -4.6, -1.9], "r²SCAN+rVV10": [-10.9, -6.7, -3.6], "optB88-vdW": [-7.3, -3.6, -1.1], "RPBE": [-7.0, -3.4, -0.8], "range": [3.9, 3.3, 2.8], "range_without_RPBE": [3.6, 3.1, 2.5]}}, "from_the_gas": {"about": "Of an ideal gas that is trapped at every collision, and then either leaves or takes this step, on 15 sites a nm².", "collisions_per_site_and_s_at_10_Pa": [15000.0, 13000.0, 12000.0], "log10_chance_per_collision": {"rev-vdW-DF2": [0.0, 0.0, -0.2], "r²SCAN+rVV10": [0.0, 0.0, 0.0], "optB88-vdW": [0.0, -0.1, -0.2], "RPBE": [-6.8, -6.2, -5.8], "range": [6.8, 6.2, 5.8], "range_without_RPBE": [0.0, 0.1, 0.2]}}}, "in_rev-vdW-DF2": {"apart": {"HCHO*": "C to 1 Ru; O to 2 Ru", "CH2*": "C to 3 Ru; H to 1 Ru", "O*": "O to 3 Ru"}, "along_the_path": {"before": {"eV_against_the_top_on_the_structures_mesh": -0.83, "parting_C1–O4_Å": 1.41, "bonded": "C to 1 Ru; O to 2 Ru"}, "top": {"eV_against_the_top_on_the_structures_mesh": 0.0, "parting_C1–O4_Å": 2.03, "bonded": "C to 1 Ru; O to 2 Ru"}, "after": {"eV_against_the_top_on_the_structures_mesh": -1.49, "parting_C1–O4_Å": 4.67, "bonded": "C to 3 Ru; H to 1 Ru; O to 3 Ru"}}, "at_the_top": {"bonds_to_the_slab_Å": {"C1–Ru(s)": [1.98], "O4–Ru(s)": [2.03, 2.03]}, "own_bonds_Å": {"C1–H2": 1.1, "C1–H3": 1.1}, "bader_charge_e": -0.83, "bader_charges_e": {"C1": -0.15, "H2": 0.06, "H3": 0.06, "O4": -0.81}, "work_function_eV": {"clean": 5.3, "with_it": 5.12}, "d_band_centre_of_the_bonded_atoms_when_clean_eV": -1.46, "largest_move_of_a_slab_atom_Å": 0.1, "wavenumbers_cm-1": "439i 115 156 289 483 542 612 629 936 1323 2970 3055", "structure_Å": "C1 0.00 0.00 1.95; H2 -0.51 -0.76 2.56; H3 0.40 0.82 2.56; O4 -1.72 0.99 1.53; Ru(s) 0.62 -0.36 0.10; Ru(s) -2.12 -0.31 0.03; Ru(s) -0.79 2.00 0.03"}}, "notes": ["No barrier was sought between the gas and its adsorbed state."], "run_times": ["a search for a fragment's poses with the learned potential PET-MAD (68 atoms): 86 s on 16 vCPUs (AMD EPYC).", "a search for a step's saddles with the learned potential PET-MAD (68 atoms): 395 s on 16 vCPUs (AMD EPYC).", "rev-vdW-DF2 search for a saddle and its ends in our DFT code, with the learned potential PET-MAD choosing the steps, 2 runs (68 atoms): 408 to 487 s each on 16 vCPUs (AMD EPYC).", "rev-vdW-DF2 relaxation of a slab in our DFT code (64 atoms): 29 s on 16 vCPUs (AMD EPYC).", "rev-vdW-DF2 single point on a slab in our DFT code, with a search for lower electronic states, 3 runs (64 to 68 atoms): 16 to 310 s each on 16 vCPUs (AMD EPYC).", "r²SCAN+rVV10 single point on a slab in our DFT code, with a search for lower electronic states, 2 runs (64 to 68 atoms): 122 to 130 s each on 16 vCPUs (AMD EPYC).", "optB88-vdW single point on a slab in our DFT code, with a search for lower electronic states, 2 runs (64 to 68 atoms): 32 to 50 s each on 16 vCPUs (AMD EPYC).", "RPBE single point on a slab in our DFT code, with a search for lower electronic states, 2 runs (64 to 68 atoms): 24 to 33 s each on 16 vCPUs (AMD EPYC).", "searches for saddles and their ends with a learned potential, and not DFT (68 atoms): 12 s on one shared H100.", "rev-vdW-DF2 force constants of an adsorbate by finite differences in our DFT code (68 atoms): 239 s on 16 vCPUs (AMD EPYC)."]}